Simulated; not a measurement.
{"material": "amorphous P₁₅Ge₅Te₄₅S₃₅", "nominal_atomic_percent": {"Ge": 5.0, "P": 15.0, "S": 35.0, "Te": 45.0}, "how_its_cells_were_made": "A learned potential (a NEP) cooled 6 melts of about 100 atoms (starting temperature 1200 K) at 0.7 K/ps, under 0.3 GPa, and another, PET-MAD, annealed them. VASP, in r²SCAN+rVV10 without spin, then relaxed each glass's atoms and volume at 0 K. The melts were cooled under a load, which was chosen to bring six trial glasses near their measured densities. So fast a quench leaves more disorder than a real glass has, and the composition may really crystallise or unmix.", "caution": "Some of these results are doubtful; see the notes after them.", "cell": "Number 6 of 6. One cell's values scatter about the glass's.", "atoms_in_the_cell": {"Ge": 5, "P": 16, "S": 36, "Te": 46}, "structure": {"method": "A learned potential's quench, last relaxed in r²SCAN+rVV10 by our DFT code.", "cubic_cell_side_angstrom": 14.619, "positions_angstrom": {"Ge": [[3.97, 0.38, 14.02], [6.91, 13.52, 8.4], [14.46, 1.62, 2.93], [1.29, 4.18, 4.89], [13.62, 0.55, 6.31]], "P": [[9.35, 1.31, 10.81], [1.18, 13.43, 7.88], [14.42, 7.19, 4.85], [6.13, 0.7, 6.1], [9.07, 4.0, 7.55], [1.72, 11.44, 6.98], [3.88, 12.08, 9.41], [11.48, 2.05, 8.31], [2.56, 5.98, 6.75], [11.61, 1.42, 10.48], [3.97, 3.59, 13.22], [14.45, 0.69, 0.11], [13.21, 12.2, 8.08], [3.13, 2.48, 11.45], [9.03, 13.74, 10.54], [4.17, 6.12, 14.11]], "S": [[12.54, 7.73, 5.45], [1.14, 14.54, 6.06], [9.19, 13.5, 8.48], [0.89, 7.31, 6.76], [12.44, 14.23, 10.33], [7.23, 2.31, 5.27], [12.79, 1.47, 4.44], [12.27, 13.37, 6.51], [2.81, 13.18, 14.44], [7.03, 13.51, 10.86], [5.97, 3.13, 12.9], [7.29, 13.64, 5.97], [13.57, 2.07, 7.95], [12.36, 2.77, 11.75], [13.85, 2.6, 1.05], [1.78, 2.38, 3.72], [14.33, 10.73, 6.94], [3.74, 0.5, 11.78], [3.76, 3.08, 9.71], [2.5, 10.61, 8.83], [4.31, 0.53, 5.31], [4.22, 11.97, 11.31], [3.08, 13.95, 8.73], [6.08, 0.28, 0.19], [5.53, 11.7, 8.16], [12.54, 14.45, 14.24], [9.07, 1.42, 12.86], [13.91, 5.08, 4.58], [4.18, 5.83, 1.48], [0.41, 14.34, 1.97], [1.06, 2.44, 11.74], [11.01, 4.13, 8.48], [6.08, 1.0, 8.18], [1.77, 4.02, 7.07], [2.96, 5.68, 4.66], [3.23, 2.38, 0.16]], "Te": [[13.65, 8.61, 1.35], [9.24, 12.81, 14.19], [1.66, 6.4, 13.5], [10.14, 7.12, 1.77], [11.01, 10.82, 8.62], [11.06, 6.64, 12.26], [5.44, 5.61, 8.22], [13.7, 8.67, 12.42], [3.85, 12.34, 1.95], [10.34, 11.83, 11.68], [7.89, 10.76, 3.61], [0.11, 4.54, 10.73], [8.88, 8.37, 13.48], [7.75, 9.68, 11.27], [11.55, 12.74, 2.94], [4.51, 8.83, 13.66], [8.36, 4.98, 2.14], [1.32, 6.99, 1.78], [4.1, 8.8, 4.22], [7.1, 5.35, 13.09], [5.83, 3.14, 3.47], [5.25, 0.5, 2.68], [0.22, 12.44, 11.35], [2.39, 6.1, 10.74], [2.74, 9.51, 1.77], [7.24, 6.62, 4.71], [10.17, 1.62, 1.58], [11.56, 8.17, 8.9], [9.59, 5.99, 6.01], [9.59, 3.89, 12.65], [9.07, 10.28, 6.07], [7.82, 5.03, 9.49], [6.68, 9.22, 0.91], [5.31, 11.22, 4.59], [9.16, 14.2, 3.06], [13.69, 12.37, 13.88], [14.2, 7.8, 9.82], [14.38, 10.55, 3.2], [10.28, 3.59, 3.54], [1.39, 10.23, 12.51], [6.1, 7.98, 6.95], [10.53, 10.87, 1.09], [12.01, 5.9, 0.16], [5.48, 8.05, 11.12], [11.85, 10.13, 4.43], [6.44, 12.06, 0.47]]}}, "density": {"method": "The volume that VASP's r²SCAN+rVV10 gave after the learned potential's quench.", "known_error": "It was about 4% under the measured density in 32 chalcogenide glasses and films.", "g_per_cm3": 4.19}, "thermal_conductivity": {"method": "Calculated by the harmonic theory of Allen and Feldman, in r²SCAN+rVV10 without spin, by our plane-wave PAW DFT code. That relaxed the cell's atoms again at its volume, to 0.003 eV/Å, and found its force constants by perturbation theory, at 300 eV and Γ. They were interpolated to 4×4×4 wavevectors. The long-ranged forces of the Born charges are left out in this cell, where the filled and empty levels at that k-point, which may be a defect's, lie within 0.5 eV, and the levels there are smeared by 0.05 eV. A mode's diffusivity sums its couplings to the others by the heat flux, and we gave that sum's delta function a Gaussian's standard deviation of 0.42 meV, which is four spacings of the lower half of the modes. The modes have Bose–Einstein statistics, and the structure is frozen at every temperature. Anharmonicity, the long free paths of sound waves, any electrons' heat and a film's interfaces are left out.", "known_error": "It usually reads low, and it failed its check on changes. For about 35 chalcogenide glasses and films at room temperature, it gave a median of about 0.75 of the measured value, and 0.6 to 1.15 for eight in ten. Most bulk selenides read about 0.7, as did Ge₂Sb₂Te₅, the best-measured film, while one laboratory's films and two Te-rich glasses mostly read high. It followed the changes among bulk Ge–Ga–Se glasses, but among like tellurides it did worse than assuming none. Other temperatures are unchecked, and many such glasses soften or crystallise below 600 K.", "at_300_k_w_per_m_k": 0.139, "along_x_y_and_z_at_300_k_w_per_m_k": [0.136, 0.143, 0.137], "by_temperature_w_per_m_k": {"100 K": 0.127, "150 K": 0.134, "200 K": 0.137, "250 K": 0.138, "300 K": 0.139, "400 K": 0.14, "500 K": 0.14, "600 K": 0.14}}, "notes_on_the_results": {"caution": ["Some or all of this glass's cells have partly unmixed, into domains about as wide as a cell. So the values can depend on the cell's size, and needn't be a uniform glass's. "]}, "run_times": ["r²SCAN+rVV10 relaxation, perturbation theory and Allen–Feldman sums in our DFT code (103 atoms): 770 s on 16 vCPUs (AMD EPYC)."]}